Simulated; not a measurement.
{"formula": "Sc3PtN", "space_group": "Pnma", "property": "relaxed structure and formation energy", "method": {"name": "r²SCAN", "program": "dft", "known_error": "On compounds other than oxides and halides in our tests, it missed measured formation enthalpies by 0.06 eV per atom and volumes by 1.6% on average. Its competing phases and elements may have used any of our builds. Put on one zero, their energies agreed within 0.13 meV per atom in nine of ten, but about one magnetic run in fifty ended in another state."}, "notes": ["A learned potential took the relaxation's first steps, and DFT finished it. No distortion of lower symmetry was looked for, except any that an order of spins or orbitals brings, so the crystal may be unstable against one.", "The values with spin–orbit coupling rest on a further run, with no atom moved. All the others leave it out.", "The hull is built from a list of measured and predicted phases of these elements, in the same method. Most of those were relaxed by a learned potential and then loosely by DFT, which in a few left the potential's cell as it was.", "In our tests the cohesive energies of 22 transition metals missed by 0.4 eV per atom on average, and a compound carries its elements' errors in proportion.", "The states at the Fermi level are averaged over about 0.1 eV.", "A label such as Sc1 counts that element's sites, in the structure's order.", "The formation energy is relative to hcp Sc (ferromagnetic in r²SCAN, unlike the real metal; the moments lower that metal by about 40 meV per Sc atom), fcc Pt and N₂ molecules.", "Our list of phases has no other structure of this formula, so none was compared."], "values": {"formation_energy_eV_per_atom": -1.482, "energy_above_hull_meV_per_atom": 19, "cohesive_energy_eV_per_atom": 5.99, "band_gap_eV": 0.0, "states_at_fermi_level_per_eV_per_atom": 0.85, "unenhanced_sommerfeld_coefficient_mJ_per_K2_per_mol_of_atoms": 2.0, "density_g_per_cm3": 6.95, "volume_Å3_per_atom": 16.43, "magnetic_order": "none", "formation_energy_with_spin_orbit_eV_per_atom": -1.484, "band_gap_with_spin_orbit_eV": 0.0, "states_at_fermi_level_with_spin_orbit_per_eV_per_atom": 0.81, "dimensions_of_bonding": 3, "is_polar": false, "nearest_neighbours_Å": {"Sc–N": 2.22, "Sc–Pt": 2.69}, "neighbours": {"Sc1": "2 N at 2.22 Å (160° apart), 4 Pt (2 at 2.70 to 2.83 and 2 at 3.35 to 3.44 Å) and 8 Sc (2 at 3.12, 2 at 3.14 and 4 at 3.15 Å)", "Sc2": "2 N at 2.22 Å (155° apart), 3 Pt (1 at 2.69, 1 at 2.95 and 1 at 3.12 Å) and 9 Sc (8 at 3.12 to 3.16 and 1 at 3.56 Å)", "Pt": "10 Sc at 2.69 to 3.44 Å", "N": "6 Sc at 2.22 Å [NSc₆ octahedron]"}, "lowest_mixture_of_other_formulas": [{"formula": "Sc2Pt", "space_group": "Pnma", "share_of_atoms": 0.6, "formation_energy_eV_per_atom": -1.047, "structure_is_from": "the Materials Project"}, {"formula": "ScN", "space_group": "Fm-3m", "share_of_atoms": 0.4, "formation_energy_eV_per_atom": -2.18, "structure_is_from": "the Materials Project"}], "energy_above_that_mixture_meV_per_atom": 19}, "structure": {"cell": {"a": 6.138, "b": 8.748, "c": 6.119}, "sites": [["Sc", "4c", 0.0153, 0.25, 0.0609], ["Sc", "8d", 0.2039, 0.0304, 0.7027], ["Pt", "4c", 0.4724, 0.25, 1.0001], ["N", "4a", 0, 0, 0]], "relaxed_in": "r²SCAN", "before_relaxation": {"source": "a calculated one from the Alexandria database", "space_group": "Pnma", "cell": {"a": 6.179, "b": 8.76, "c": 6.162}, "sites": [["Sc", "4c", 0.0145, 0.25, 0.063], ["Sc", "8d", 0.2053, 0.0319, 0.7041], ["Pt", "4c", 0.4698, 0.25, 0.9983], ["N", "4a", 0, 0, 0]]}}, "notes_on_the_results": {"notes": ["No lower state came from starting with parallel or opposed spins."]}, "run_times": {"relaxation_and_ground_state": ["The learned potential PET-MAD, first guess at the structure, which DFT may not use (20 atoms): 15 s on 4 vCPUs (AMD EPYC).", "r²SCAN single point, 2 runs (20 atoms): 14 s (96 k-points, light settings) and 35 s (36 k-points, spin-polarised) on 4 vCPUs (AMD EPYC).", "r²SCAN single point, 18 runs (20 atoms): from 8 s to 24 s (both of those: 96 k-points, spin-polarised, light settings) on 16 vCPUs (AMD EPYC), summing to 5.2 min.", "r²SCAN relaxation (20 atoms, 108 k-points, 5 steps): 10 s on 16 vCPUs (AMD EPYC).", "r²SCAN single point with band energies (20 atoms, 150 k-points, bands at 143 k-points): 27 s on 16 vCPUs (AMD EPYC).", "r²SCAN single point with density of states (20 atoms, 64 k-points, 512-point k-mesh for the density of states): 10 s on 16 vCPUs (AMD EPYC).", "r²SCAN+SOC single point with density of states (20 atoms, 64 k-points, 512-point k-mesh for the density of states): 51 s on 16 vCPUs (AMD EPYC).", "Together these used 1.9 vCPU-hours."]}}